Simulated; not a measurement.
{"formula": "Ca3Mn2Si4O14", "space_group": "C2/c", "property": "relaxed structure and formation energy", "method": {"name": "r²SCAN+U (U = 1.7 eV on Mn)", "program": "dft", "known_error": "On oxides and halides with a U in our tests, it missed measured formation enthalpies by 0.03 eV per atom and volumes by 1% on average. Its competing phases and elements may have used any of our builds. Put on one zero, their energies agreed within 0.13 meV per atom in nine of ten, but about one magnetic run in fifty ended in another state."}, "notes": ["A learned potential took the relaxation's first steps, and DFT finished it. No distortion of lower symmetry was looked for, except any that an order of spins or orbitals brings, so the crystal may be unstable against one.", "The hull is built from a list of measured and predicted phases of these elements, in the same method. Most of those were relaxed by a learned potential and then loosely by DFT, which in a few left the potential's cell as it was.", "The energies of the metals with a U, and of O₂, F₂ and Cl₂, each have a shift that is fitted to measured formation enthalpies.", "A label such as Ca1 counts that element's sites, in the structure's order.", "The measured crystal that matches it was made under high pressure, and may be only metastable at normal pressure.", "The formation energy is relative to fcc Ca, Mn's fitted energy, diamond Si and O₂'s fitted energy.", "Our list of phases has no other structure of this formula, so none was compared.", "In our tests on oxides, the gap in r²SCAN with a U missed measured ones by 0.5 eV on average, and was about as often too wide as too narrow.", "r²SCAN+U can choose the wrong magnetic order, or give one to a crystal that really has none."], "caution": "Some of these results are doubtful; see the notes after them.", "structure": {"cell": {"a": 16.909, "b": 7.645, "c": 10.04, "beta": 123.01}, "sites": [["Ca", "4e", 0, 0.342, 0.25], ["Ca", "8f", 0.1971, 0.0331, 0.459], ["Mn", "4a", 0, 0, 0], ["Mn", "4e", 0, 0.7859, 0.25], ["Si", "8f", 0.1265, 0.3414, 0.6452], ["Si", "8f", 0.1774, 0.2878, 0.1577], ["O", "8f", 0.0519, 0.4045, 0.6873], ["O", "8f", 0.0659, 0.0385, 0.7177], ["O", "8f", 0.0873, 0.2088, 0.4974], ["O", "8f", 0.1028, 0.1608, 0.0175], ["O", "8f", 0.1666, 0.4903, 0.0924], ["O", "8f", 0.1821, 0.289, 0.321], ["O", "8f", 0.2207, 0.2739, 0.8156]], "relaxed_in": "r²SCAN+U (U = 1.7 eV on Mn)", "before_relaxation": {"source": "a measured one from the Crystallography Open Database", "space_group": "C2/c", "cell": {"a": 16.959, "b": 7.62, "c": 10.025, "beta": 122.9}, "sites": [["Ca", "4e", 0, 0.34, 0.25], ["Ca", "8f", 0.1985, 0.0308, 0.4594], ["Mn", "4a", 0, 0, 0], ["Mn", "4e", 0, 0.7876, 0.25], ["Si", "8f", 0.1266, 0.3382, 0.6468], ["Si", "8f", 0.1769, 0.29, 0.1573], ["O", "8f", 0.0529, 0.403, 0.69], ["O", "8f", 0.0657, 0.0369, 0.7177], ["O", "8f", 0.0867, 0.2062, 0.4985], ["O", "8f", 0.1026, 0.1628, 0.0168], ["O", "8f", 0.1662, 0.4931, 0.0934], ["O", "8f", 0.1821, 0.29, 0.3204], ["O", "8f", 0.2212, 0.2706, 0.8162]]}}, "values": {"formation_energy_eV_per_atom": -3.04, "energy_above_hull_meV_per_atom": 7, "band_gap_eV": 2.24, "gap_is_direct": false, "least_direct_gap_eV": 2.26, "density_g_per_cm3": 3.46, "volume_Å3_per_atom": 11.83, "magnetic_order": "ferromagnetic", "kind_of_order_is_decided_in_this_method": false, "net_moment_μB_per_formula_unit": 8.0, "dimensions_of_bonding": 3, "is_polar": false, "nearest_neighbours_Å": {"Si–O": 1.6, "Mn–O": 1.86, "Ca–O": 2.29}, "neighbours": {"Ca1": "6 O (2 at 2.32, 2 at 2.35 and 2 at 2.79 Å) [2 more O at 3.19 Å]", "Ca2": "8 O at 2.29 to 2.89 Å", "Mn1": "6 O (2 at 1.86, 2 at 2.06 and 2 at 2.18 Å) [MnO₆ octahedron, uneven bonds, angles 84 to 96°]", "Mn2": "6 O (2 at 1.88, 2 at 1.97 and 2 at 2.30 Å) [MnO₆ octahedron, uneven bonds, angles 79 to 109°]", "Si1 and Si2": "4 O at 1.60 to 1.67 Å [SiO₄ tetrahedron, angles 102 to 119°]", "O1": "1 Si at 1.61 Å, 1 Mn at 1.97 Å (Si–O–Mn 114°) and 1 Ca at 2.35 Å", "O2": "2 Mn at 1.86 and 1.88 Å (107° apart) and 1 Ca at 2.29 Å", "O3": "1 Si at 1.61 Å, 1 Mn at 2.18 Å and 2 Ca at 2.32 and 2.49 Å", "O4": "1 Si at 1.61 Å, 2 Mn at 2.06 and 2.30 Å and 1 Ca at 2.47 Å", "O5": "2 Si at 1.65 and 1.67 Å (125° apart) and 1 Ca at 2.64 Å", "O6": "1 Si at 1.60 Å and 3 Ca (1 at 2.33, 1 at 2.45 and 1 at 2.79 Å)", "O7": "2 Si at 1.66 Å (126° apart) and 2 Ca at 2.75 and 2.89 Å"}, "shortest_distances_of_other_pairs_Å": {"Si–Si": 2.94, "Mn–Mn": 3.0, "Mn–Si": 3.01, "Ca–Si": 3.29, "Ca–Mn": 3.39, "Ca–Ca": 3.64}, "lowest_mixture_of_other_formulas": [{"formula": "CaSiO3", "space_group": "P-1", "share_of_atoms": 0.58, "formation_energy_eV_per_atom": -3.365, "structure_is_from": "the Materials Project"}, {"formula": "CaMn6SiO12", "space_group": "I4_1/acd", "share_of_atoms": 0.29, "formation_energy_eV_per_atom": -2.376, "structure_is_from": "the Materials Project"}, {"formula": "SiO2", "space_group": "P3_221", "share_of_atoms": 0.13, "formation_energy_eV_per_atom": -3.12, "structure_is_from": "the Materials Project"}], "energy_above_that_mixture_meV_per_atom": 7}, "measured": ["Measured at an unlisted temperature: a = 16.959 Å, b = 7.620 Å, c = 10.025 Å and β = 122.90° (Moore and Araki, Zeitschrift für Kristallographie 150, 287, 1979; COD 9008286). That crystal was made under high pressure. The relaxed volume is 0.1% larger. In the measured cell, the relaxed fractional coordinates put every atom within 0.03 Å of its measured place."], "notes_on_the_results": {"notes": ["Through its 6 O, Ca1 shares edges with 2 Ca and 1 Mn, and corners with 2 Ca (Ca–O–Ca 114°), 2 Mn and 6 Si. Through its 8 O, Ca2 shares edges with 3 Ca, 2 Mn and 2 Si, and corners with 1 Ca, 1 Mn and 6 Si. Through its 6 O, Mn1 shares edges with 2 Ca and 2 Mn, and corners with 4 Ca and 4 Si. Through its 6 O, Mn2 shares edges with 3 Ca and 2 Mn, and corners with 4 Si. Through its 4 O, Si1 shares corners with 6 Ca, 2 Mn and 2 Si (Si–O–Si 125 to 126°). Through its 4 O, Si2 shares edges with 2 Ca, and corners with 3 Ca, 2 Mn and 2 Si (Si–O–Si 125 to 126°).", "The relaxed crystal is itself among the listed phases, one from the Materials Project, and the Materials Project or the COD lists a sample in its space group.", "The magnetic order is undecided, since the lowest states are too close to rank with confidence.", "Occupations of the d shells' natural orbitals, out of 1 for each spin, with U = 1.7 eV on Mn: Mn1, majority 1.00 × 2, 0.99 × 2, 0.45 and minority 0.25, 0.13, 0.10, 0.08, 0.04; Mn2, majority 1.00, 0.99 × 2, 0.98, 0.48 and minority 0.25, 0.12, 0.09, 0.06 × 2.", "The electrons with a U may settle in several states, and this is the lowest that a search found in this cell.", "The band gap is indirect, from Γ to the zone-boundary point k = (1, 0, 0). Both edges of the gap belong to the majority spin. The least direct gap within one spin lies at the zone-boundary point k = (1, 0, 0). Here k is in the reciprocal axes of the conventional cell."]}, "run_times": {"relaxation_and_ground_state": ["The learned potential PET-OMat, first guess at the structure, which DFT may not use (46 atoms): 19 s on 4 vCPUs (AMD EPYC).", "r²SCAN+U single point, 21 runs (spin-polarised): from 10 s (46 atoms, 16 k-points, light settings) to 2.5 min (92 atoms, 64 k-points) on 16 vCPUs (AMD EPYC), summing to 12 min.", "r²SCAN+U search for the lowest filling of the orbitals, 2 runs (46 atoms, 9 k-points, spin-polarised, light settings): 14 to 23 s each on 16 vCPUs (AMD EPYC).", "r²SCAN+U relaxation (46 atoms, 24 k-points, spin-polarised, 7 steps): 42 s on 16 vCPUs (AMD EPYC).", "r²SCAN+U single point with band energies, 2 runs (46 atoms, 128 k-points, spin-polarised): 63 s (bands at 10 k-points) and 83 s (bands at 46 k-points) on 16 vCPUs (AMD EPYC).", "Together these used 4.3 vCPU-hours."]}}